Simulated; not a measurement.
{"formula": "Eu2Sn2O7", "space_group": "Fd-3m", "property": "dielectric response", "method": {"name": "r²SCAN finite displacements for the vibrations and the Born charges, by forces and Berry phases, and HSE06 perturbation theory for the electronic permittivity, at 0 K, in its magnetic order", "program": "dft", "known_error": "In our tests of this method on magnetic insulators in which HSE06 gave a value, most of them with a U, the electronic permittivity was typically 5% from the measured one (12 crystals, whose mean errors reached 10%), and the static one typically 7% (15, many measured at room temperature, whose mean errors reached 21%)."}, "notes": ["Perturbation theory here doesn't take r²SCAN with spin, so the electronic permittivity is HSE06's, on the same structure. In our tests HSE06's electronic permittivity was 5% below the measured one in MnO, but 20 and 51% above it in two compounds of Eu.", "The indices and the reflectance, at normal incidence, hold well below the gap and above the vibrations, and the polarisability is by Clausius and Mossotti's relation.", "Tensors have x along a and y in the plane of a and b, and a Born tensor is that of the atom at its site's listed position, with a row for each direction of the field. An element's sites are numbered in the structure's order.", "The listed frequencies are harmonic, at Γ and transverse, with each degenerate set given once. Stability away from Γ wasn't calculated.", "The values leave out spin–orbit coupling.", "The remaining notes are on the crystal's structure and ground state.", "r²SCAN puts Eu's filled 4f levels too high, which narrows the gap of a compound of divalent Eu or closes it, and its volume can be 5% too small. It also binds trivalent Eu too weakly, by about 0.6 eV for each Eu atom beyond its usual error, in our test against measurement.", "Beside the open 4f shell of trivalent Ce, Eu or Yb, the gap in r²SCAN usually opens at the 4f levels, and was 4 to 8 times too narrow in our tests on five oxides.", "r²SCAN can choose the wrong magnetic order, or give one to a crystal that really has none."], "caution": "Some of these results are doubtful; see the notes after them.", "values": {"static_permittivity": 13.9, "electronic_permittivity": 4.02, "ionic_permittivity": 9.84, "refractive_index": 2.01, "principal_refractive_indices": [2.006, 2.006, 2.006], "birefringence": 0.0, "reflectance_below_the_gap": 0.112, "electronic_polarisability_Å3_per_formula_unit": 17.4, "static_permittivity_tensor": [[13.9, 0, 0], [0, 13.9, 0], [0, 0, 13.9]], "electronic_permittivity_tensor": [[4.02, 0, 0], [0, 4.02, 0], [0, 0, 4.02]], "born_charges_e": [{"site": "Eu", "mean": 3.61, "tensor": [[3.61, 0.18, 0.18], [0.18, 3.61, 0.18], [0.18, 0.18, 3.61]]}, {"site": "Sn", "mean": 4.21, "tensor": [[4.21, -0.38, -0.38], [-0.38, 4.21, -0.38], [-0.38, -0.38, 4.21]]}, {"site": "O1", "mean": -2.43}, {"site": "O2", "mean": -2.2, "tensor": [[-2.2, 0, 0], [0, -2.2, -0.23], [0, -0.23, -2.2]]}], "infrared_active_frequencies_cm-1": [112, 141, 211, 309, 354, 407, 606], "permittivity_that_each_adds": [1.02, 0.79, 2.97, 0.36, 3.93, 0.31, 0.46], "other_optical_frequencies_cm-1": [82, 104, 161, 182, 238, 241, 267, 296, 297, 327, 376, 391, 451, 480, 491, 539, 686, 723], "highest_polar_longitudinal_frequency_cm-1": 676}, "structure": {"origin_choice": 2, "cell": {"a": 10.507}, "sites": [["Eu", "16c", 0, 0, 0], ["Sn", "16d", 0.5, 0.5, 0.5], ["O", "8a", 0.125, 0.125, 0.125], ["O", "48f", 0.4153, 0.125, 0.125]], "relaxed_in": "r²SCAN", "starting_structure": "a calculated one from the Materials Project"}, "ground_state": {"method": "r²SCAN", "program": "dft", "energy_above_hull_meV_per_atom": 0, "magnetic_order": "ferromagnetic"}, "notes_on_the_results": {"notes": ["Of the 9.84 that the ions add to the mean permittivity, 3.93 comes from the vibration at 354 cm⁻¹ (kinetic energy 77% O and 16% Sn), 2.97 from that at 211 cm⁻¹ (62% Sn and 30% O) and 1.02 from that at 112 cm⁻¹ (50% Sn and 42% Eu). The polar vibrations' mean frequency, weighted by what each adds and taken over inverse squares, is 208 cm⁻¹.", "The lowest optical vibration's kinetic energy is 98% Eu, and the highest one's 100% O.", "Where the gap without exact exchange is narrow or closed, as it is here, HSE06's electronic permittivity can be far off.", "The structure's symmetry forbids piezoelectricity.", "For comparison, the crystal was relaxed again and calculated wholly in PBEsol, with a U of 8.8 eV on Eu. Its volume there is 0.7% smaller. Its gap on the k-mesh is then 2.49 eV. That gives a mean electronic permittivity of 4.59 and a static one of 17.2, with the lowest vibration at 73 cm⁻¹. That relaxation, and any run in PBEsol with phonons or Berry phases, count in this record's times, but not in its values.", "The remaining notes are on the crystal's structure and ground state.", "Its Eu has a moment of about 6 μB, which marks it as trivalent, or nearly so. The real trivalent ion has no moment in its ground state, since its orbital moment, which is left out here, cancels its spin. r²SCAN also puts its one empty majority-spin 4f level at or just above the Fermi level, which closes any real gap or makes it far too narrow."]}, "run_times": {"this_property": ["r²SCAN finite-difference Γ-point phonons with their ground state (22 atoms, 5×5×5 k-mesh, spin-polarised): 5.7 min on 16 vCPUs (Intel Xeon).", "r²SCAN single point with Berry-phase polarisation (22 atoms, 5×5×5 k-mesh, spin-polarised): 19 s on 4 vCPUs (AMD EPYC).", "r²SCAN single point with Berry-phase polarisation, 6 runs (22 atoms, 5×5×5 k-mesh, spin-polarised): 24 to 46 s each on 16 vCPUs, summing to 3.0 min.", "HSE06 single point (22 atoms, 3×3×3 k-mesh, spin-polarised): 29 s on 16 vCPUs (AMD EPYC).", "HSE06 DFPT permittivity and Born charges with their ground state (22 atoms, 3×3×3 k-mesh, further k-points of its own for the field's response, spin-polarised): 2.9 min on 32 vCPUs (AMD EPYC).", "PBEsol+U single point, 5 runs (22 atoms, spin-polarised): from 5 s (16 k-points, light settings) to 19 s (5×5×5 k-mesh) on 4 vCPUs (Intel Xeon), summing to 47 s.", "PBEsol+U search for the lowest filling of the orbitals, 2 runs (22 atoms, 2×2×2 k-mesh, spin-polarised, light settings): 12 to 56 s each on 4 vCPUs (Intel Xeon).", "PBEsol+U relaxation (22 atoms, 3×3×3 k-mesh, spin-polarised, 5 steps): 16 s on 4 vCPUs (Intel Xeon).", "PBEsol+U single point with band energies (22 atoms, 5×5×5 k-mesh, bands at 20 k-points, spin-polarised): 15 s on 16 vCPUs (AMD EPYC).", "PBEsol+U single point with band energies (22 atoms, 5×5×5 k-mesh, bands at 2 k-points, spin-polarised): 20 s on 4 vCPUs (Intel Xeon).", "PBEsol+U DFPT Γ-point phonons, permittivity and Born charges with their ground state (22 atoms, 4×4×4 k-mesh, 4×4×4 k-mesh for the field's response in a reduced basis, spin-polarised): 8.6 min on 16 vCPUs (AMD EPYC).", "Together these used 6.6 vCPU-hours."]}}